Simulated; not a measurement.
{"formula": "Na2GeTeS4", "space_group": "I-4", "property": "band gap", "method": {"name": "HSE06, without phonons or spin–orbit coupling, but for the values that name the coupling", "program": "dft", "known_error": "In our tests on 150 semiconductors to which it gave 1 to 4 eV, HSE06 missed the measured gap by 0.3 eV on average, and was up to about 1 eV too narrow in ionic ones."}, "notes": ["HSE06's band edges were sought on its k-mesh, at points where the ground state's bands lie at or near their edges, and where its own levels pointed to a narrower gap. So a place that symmetry doesn't fix is usually taken from those bands, and is only rough.", "The change that spin–orbit coupling makes to the gap is from HSE06 made self-consistent with it.", "In our tests on 16 gaps under 4 eV, HSE06 with the coupling was 0.2 eV narrower than measured on average, and it can be 1 eV narrower in an ionic crystal.", "Coordinates of k are in the reciprocal axes of the conventional cell."], "values": {"band_gap_eV": 2.66, "gap_type": "indirect", "valence_top_at": "zone-boundary point k = (0.5, 0.5, 0)", "conduction_bottom_at": "zone-boundary point k = (0.5, 0.5, 0.5)", "least_direct_gap_eV": 2.72, "least_direct_gap_at": "near k = (0.5, 0.5, 0.29)", "band_gap_with_spin_orbit_eV": 2.58, "least_direct_gap_with_spin_orbit_eV": 2.64}, "structure": {"cell": {"a": 7.387, "c": 6.871}, "sites": [["Na", "2a", 0, 0, 0], ["Na", "2c", 0, 0.5, 0.25], ["Ge", "2b", 0, 0, 0.5], ["Te", "2d", 0, 0.5, 0.75], ["S", "8g", 0.1663, 0.1754, 0.6965]], "relaxed_in": "r²SCAN", "starting_structure": "a calculated one from the Alexandria database"}, "ground_state": {"method": "r²SCAN", "program": "dft", "energy_above_hull_meV_per_atom": 65, "band_gap_eV": 2.03, "band_gap_with_spin_orbit_eV": 1.96, "magnetic_order": "none"}, "run_times": {"this_property": ["HSE06 single point with band energies, 2 runs (8 atoms): 8 s (45 k-points, bands at 9 k-points) and 13 s (3×3×3 k-mesh, bands at 3 k-points) on 16 vCPUs.", "HSE06+SOC single point with band energies (8 atoms, 3×3×3 k-mesh, bands at 3 k-points): 2.6 min on 16 vCPUs (Intel Xeon).", "Together these used 47 vCPU-minutes."]}}